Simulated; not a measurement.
{"formula": "Ca3Ga4", "space_group": "Immm", "property": "orbital make-up of the electronic states", "method": {"name": "r²SCAN, with Löwdin's projections of the states", "program": "our DFT code", "known_error": "In our tests on 61 crystals, our DFT code and VASP agreed within 0.05 eV on a centre and 1 point on a share nine times in ten, but another choice of orbitals often changes a share by 10 to 60% of itself, and typically moves a centre by 0.1 eV, or by 0.3 for an early metal's d and 0.7 for a metal's p."}, "notes": ["Our DFT code projects the states on free atoms' orbitals, made orthogonal by Löwdin's method, and our own script averages over energy, so counts and shares are approximate.", "A shell's centre is the mean energy of the middle 80% of its filled states, over all its element's atoms, and its marks are the means around their 10% and 90% points. Its count includes its share of the bonds, so a formally empty shell has one too.", "Energies are from the Fermi level, and states are counted down to −17 eV. A shell may have gaps between its marks, so its centre is a mean and needn't be a level. Weight in a distant band can pull a mark far out, and the centre too.", "Densities of states are of both spins, and are converged to about 5%, except beside narrow peaks and in dips. Those at the Fermi level are averaged over about 0.1 eV, so beside a steep edge they take in its tail.", "The rest of the states lies in shells that aren't named, such as most elements' outer s, or in no orbital, as between the atoms. Most metals' empty p shells aren't projected on, so their neighbours' counts and shares take in part of that weight.", "The empty d shell of Ca is projected on for the shares, and not for the counts.", "The d shell of Ca is wide enough to take in part of the neighbours' states, so its weight at the Fermi level can be too high."], "values": {"filled_shells": {"Ga 4s": {"electrons_per_atom": 1.2, "centre_eV": -6.26, "lower_mark_eV": -8.5, "upper_mark_eV": -2.5}, "Ga 4p": {"electrons_per_atom": 2.8, "centre_eV": -1.97, "lower_mark_eV": -6.1, "upper_mark_eV": -0.3}}, "states_at_the_fermi_level_per_eV_per_atom": 0.53, "mean_states_per_eV_per_atom_in_ranges_from_the_fermi_level": {"−1.5 to 0 eV": 0.6, "−0.3 to 0 eV": 0.6, "0 to 0.3 eV": 0.44, "0 to 1.5 eV": 0.44}, "shares_at_the_fermi_level_percent": {"Ga 4p": 63, "Ca 3d": 32, "Ga 4s": 1, "the rest": 4}, "states_at_the_fermi_level_per_eV_per_atom_of_its_element": {"Ca 3d": 0.4, "Ga 4s": 0.008, "Ga 4p": 0.59}}, "structure": {"cell": {"a": 4.362, "b": 4.267, "c": 18.609}, "sites": [["Ca", "2a", 0, 0, 0], ["Ca", "4j", 0.5, 0, 0.3147], ["Ga", "4i", 0, 0, 0.434], ["Ga", "4j", 0.5, 0, 0.1378]], "relaxed_in": "r²SCAN", "starting_structure": "a calculated one from the Alexandria database"}, "ground_state": {"method": "r²SCAN", "program": "our DFT code", "energy_above_hull_meV_per_atom": 12, "magnetic_order": "none"}, "notes_on_the_results": {"notes": ["Within 1.5 eV of the Fermi level the density of states, per eV and atom and averaged over about 0.1 eV, is highest (0.77) at −0.70 eV. It stays above half of that from −2.03 to +0.28 eV, which reaches beyond those 1.5 eV. Within 1.5 eV of the Fermi level it is lowest (0.32) at +0.75 eV."]}, "run_times": {"this_property": ["Our DFT code, r²SCAN single point with density of states, 2 runs (7 atoms, 9×9×9 k-mesh, 16×16×16 k-mesh for the density of states): 29 to 30 s each on 16 vCPUs (AMD EPYC).", "Of these, the runs added for the analysis of the shells (methods run: r²SCAN) used 8.0 vCPU-minutes.", "Of these, the runs added for the analysis of the Fermi level (methods run: r²SCAN) used 7.7 vCPU-minutes.", "A calculation may also rest on runs that weren't added for it."]}}